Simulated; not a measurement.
{"formula": "BaPdAs2", "space_group": "Cmcm", "property": "Raman spectrum", "method": {"name": "harmonic modes at Γ, from force constants by perturbation theory in r²SCAN", "program": "The DFT code, with our own scripts for the modes and their symmetries", "known_error": "In our tests on 8 metals, half of 23 measured Raman lines were met within 2.1%, but three were 13 to 15% off."}, "notes": ["Only a few kinds of bond are examined in naming a mode's motion, so it may also stretch others.", "The lines' areas aren't calculated.", "The k-points can move a metal's low modes far: in our tests a denser mesh raised one by half in one metal, and made a large imaginary one real in another.", "Wavevectors q are in the reciprocal axes of the conventional cell."], "caution": "Some of these results are doubtful; see the notes after them.", "structure": {"cell": {"a": 4.727, "b": 17.349, "c": 4.608}, "sites": [["Ba", "4c", 0, 0.1055, 0.25], ["Pd", "4c", 0, 0.3126, 0.25], ["As", "4c", 0, 0.4619, 0.25], ["As", "4c", 0, 0.7498, 0.25]], "relaxed_in": "r²SCAN", "starting_structure": "a calculated one from the Materials Project"}, "values": {"lines_allowed_by_symmetry": 12, "strongest_line_cm-1": null, "strongest_line_percent_of_area": null, "strongest_line_efficiency_1e-9_per_cm_per_sr": null, "total_efficiency_1e-9_per_cm_per_sr": null, "lines": [{"frequency_cm-1": 37, "symmetry": "B3g", "kinetic_energy_and_motion": "As 68%, Ba 24%; stretches As–As"}, {"frequency_cm-1": 77, "symmetry": "B1g", "kinetic_energy_and_motion": "As 69%, Ba 28%"}, {"frequency_cm-1": 85, "symmetry": "B3g", "kinetic_energy_and_motion": "Ba 61%, As 22%, Pd 17%"}, {"frequency_cm-1": 90, "symmetry": "B1g", "kinetic_energy_and_motion": "Ba 39%, Pd 32%, As 29%"}, {"frequency_cm-1": 96, "symmetry": "B3g", "kinetic_energy_and_motion": "Pd 43%, As 43%"}, {"frequency_cm-1": 96, "symmetry": "B1g", "kinetic_energy_and_motion": "Pd 42%, As 30%, Ba 28%"}, {"frequency_cm-1": 102, "symmetry": "Ag", "kinetic_energy_and_motion": "Ba 86%"}, {"frequency_cm-1": 125, "symmetry": "Ag", "kinetic_energy_and_motion": "Pd 83%"}, {"frequency_cm-1": 148, "symmetry": "Ag", "kinetic_energy_and_motion": "As 100%"}, {"frequency_cm-1": 157, "symmetry": "B1g", "kinetic_energy_and_motion": "As 72%, Pd 23%; stretches Pd–As"}, {"frequency_cm-1": 179, "symmetry": "Ag", "kinetic_energy_and_motion": "As 89%; stretches Pd–As"}, {"frequency_cm-1": 192, "symmetry": "B3g", "kinetic_energy_and_motion": "As 67%, Pd 31%; stretches Pd–As"}], "optical_modes_by_where_symmetry_allows_them": {"Raman": "4Ag + 4B1g + 4B3g", "infrared": "3B1u + 3B2u + 3B3u"}}, "ground_state": {"method": "r²SCAN", "program": "dft", "energy_above_hull_meV_per_atom": 0, "magnetic_order": "none"}, "notes_on_the_results": {"notes": ["In r²SCAN the crystal has no gap, so any laser would be in resonance.", "Its harmonic spectrum, by frozen waves, has a mode of 11i cm⁻¹ at q = (0, 1/2, 0), so the crystal may distort at 0 K, and all of this is for the undistorted structure."]}, "run_times": {"this_property": ["r²SCAN DFPT Γ-point phonons with their ground state (8 atoms, 512 k-points): 9.6 min on 16 vCPUs (AMD EPYC)."]}}